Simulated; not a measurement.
{"formula": "CePO4", "space_group": "P2_1/c", "property": "relaxed structure and ground state", "method": {"name": "BLYP", "program": "dft", "in_general": "The crystal is relaxed with density functional theory in a plane-wave PAW code, using BLYP, a GGA functional, with spin. DFT starts from a learned potential's guess (PET-MAD or PET-OMat) where that lies near the starting structure, and from the starting structure too where the guess goes far. A few collinear magnetic orders are tried wherever a moment survives, and the relaxation keeps the starting symmetry unless such an order lowers it. All this is at 0 K, for perfectly ordered crystals, without zero-point energy, spin–orbit coupling, a Hubbard U or long-range dispersion forces."}, "notes": ["Ce's 4f electrons are in the valence. Functionals often place such levels poorly, and we haven't tested BLYP on them."], "caution": "Some of these results are doubtful; see the notes after them.", "structure": {"cell": {"a": 6.593, "b": 7.174, "c": 8.348, "beta": 125.7}, "sites": [["Ce", "4e", 0.1916, 0.1574, 0.2885], ["P", "4e", 0.3049, 0.66, 0.1959], ["O", "4e", 0.1172, 0.6725, 0.618], ["O", "4e", 0.1872, 0.5054, 0.2486], ["O", "4e", 0.3364, 0.5997, 0.0321], ["O", "4e", 0.4245, 0.2103, 0.1287]], "relaxed_in": "BLYP", "starting_structure": "a measured one from the Crystallography Open Database", "before_relaxation": {"space_group": "P2_1/c", "cell": {"a": 6.465, "b": 7.016, "c": 8.215, "beta": 126.52}, "sites": [["Ce", "4e", 0.1817, 0.1591, 0.2818], ["P", "4e", 0.3077, 0.6635, 0.1953], ["O", "4e", 0.1171, 0.668, 0.6189], ["O", "4e", 0.195, 0.5055, 0.2492], ["O", "4e", 0.3297, 0.6054, 0.0255], ["O", "4e", 0.416, 0.2164, 0.1268]]}}, "values": {"volume_Å3_per_atom": 13.36, "density_g_per_cm3": 4.87, "formation_energy_eV_per_atom": -2.996, "band_gap_eV": 0.32, "least_direct_gap_eV": 0.32, "magnetic_order": "ferromagnetic", "net_spin_moment_μB_per_formula_unit": 1.0, "largest_atomic_spin_moment_μB": 0.95}, "measured": ["Measured at an unlisted temperature: a = 6.465 Å, b = 7.016 Å, c = 8.215 Å and β = 126.52° (Ni et al., American Mineralogist 80, 21, 1995; COD 9001648). The relaxed volume is 7.1% larger. In the measured cell, the relaxed fractional coordinates put every atom within 0.07 Å of its measured place."], "notes_on_the_results": {"notes": ["Relaxed CePO₄: space group P2_1/c, 24 atoms in the primitive cell, 13.36 Å³ per atom, 4.87 g/cm³", "Neighbours: Ce has 9 O at 2.49 to 2.85 Å [1 more O at 3.38 Å]. P has 4 O (1 at 1.55, 2 at 1.56 and 1 at 1.57 Å). O1 has 1 P at 1.57 Å and 3 Ce (1 at 2.66, 1 at 2.76 and 1 at 2.85 Å). O2 has 1 P at 1.56 Å and 2 Ce at 2.52 and 2.57 Å. O3 has 1 P at 1.56 Å and 2 Ce at 2.49 and 2.58 Å. O4 has 1 P at 1.55 Å and 2 Ce at 2.50 and 2.58 Å.", "Formation energy: −2.996 eV per atom, from fcc Ce (space group Fm-3m), black P (space group Cmce; measured enthalpies usually start from red P or else from white P, which lies higher) and O₂ molecules.", "Magnetism: undecided, since the lowest states are too close to rank with confidence. One has opposed spins and no net moment, and the results here are for another, which is ferromagnetic, with a net moment of 1.00 μB per formula unit (μ₀M = 0.145 T). The moments within atomic spheres, whose radii are about 0.4 of each atom's shortest bond and so grow with it, are Ce 0.95 μB.", "This is the lowest state found from 14 collinear starts. On the structure relaxed from parallel spins, rougher runs with fewer k-points give the states these energies in meV per Ce, by the share of Ce–Ce pairs that are opposed: parallel, 0; none at 4.16 Å, none at 4.22 Å, all at 4.38 Å and all at 4.52 Å, +0.3; all at 4.16 Å, none at 4.22 Å, none at 4.38 Å and none at 4.52 Å, +0.3; all at 4.16 Å, none at 4.22 Å, all at 4.38 Å and all at 4.52 Å, +0.4. The gap depends on the order: in BLYP and on the same k-points, the other state, with opposed spins and no net moment, has a gap that is 0.06 eV wider. The list leaves out further states, from +0.4 up.", "Band gap (BLYP): 0.32 eV, direct, at the zone-boundary point k = (0.5, 0, 0). Both edges belong to the majority spin. Here k is in the reciprocal axes of the conventional cell."]}, "run_times": {"this_calculation": ["The learned potential PET-MAD, first guess at the structure, which DFT may not use (24 atoms): 14 s on 4 vCPUs (AMD EPYC).", "BLYP single point, 8 runs (24 atoms): from 17 s (36 k-points, light settings) to 1.8 min (36 k-points, spin-polarised, light settings) on 4 vCPUs, summing to 10 min.", "BLYP single point, 13 runs (spin-polarised): from 15 s to 2.5 min (both of those: 24 atoms, 36 k-points, light settings) on 16 vCPUs, summing to 16 min.", "BLYP relaxation (24 atoms, 60 k-points, spin-polarised, 12 steps): 3.6 min on 16 vCPUs (AMD EPYC).", "BLYP single point with band energies, 2 runs (24 atoms, 126 k-points, spin-polarised): 42 s (bands at 14 k-points) and 59 s (bands at 122 k-points) on 16 vCPUs (AMD EPYC).", "Together these used 6.3 vCPU-hours."]}}